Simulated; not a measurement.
{"formula": "BiB3O6", "space_group": "Pca2_1", "property": "refractive index and optical absorption", "method": {"name": "r²SCAN by independent particles, moved to HSE06's gap, without excitons, local fields, phonons or spin–orbit coupling", "program": "dft", "known_error": "In our tests on 54 crystals with direct gaps over 1.2 eV, it missed the refractive index measured below the gap by 3% on average, while Abbe numbers were about a quarter too high, and absorption near the edge was often only half the measured."}, "notes": ["If p, d or f levels of Bi form a band edge, spin–orbit coupling mixes them, which can brighten a weak or forbidden transition, though not one that parity forbids, and can shrink the spread between polarisations.", "The onsets share the error of HSE06's gap. In our tests on 56 compounds of Tl, Pb or Bi, HSE06 without spin–orbit coupling missed the measured gap by 0.5 eV on average, and was usually too wide.", "Coordinates of k are in the reciprocal axes of the conventional cell.", "The remaining notes are on the crystal's structure and ground state.", "With spin–orbit coupling a gap in r²SCAN is usually too narrow, so it needn't be nearer the real one than the gap without."], "caution": "Some of these results are doubtful; see the notes after them.", "structure": {"cell": {"a": 18.464, "b": 4.461, "c": 4.288}, "sites": [["Bi", "4a", 0.1622, 0.1548, 0], ["B", "4a", 0.0016, 0.8245, 0.0808], ["B", "4a", 0.0723, 0.6717, 0.5529], ["B", "4a", 0.2128, 0.634, 0.5298], ["O", "4a", 0.0181, 0.8722, 0.7263], ["O", "4a", 0.0602, 0.3617, 0.628], ["O", "4a", 0.0679, 0.7365, 0.2231], ["O", "4a", 0.1458, 0.7572, 0.6621], ["O", "4a", 0.2116, 0.3093, 0.5374], ["O", "4a", 0.2244, 0.7466, 0.2114]], "relaxed_in": "r²SCAN", "starting_structure": "a calculated one from the Materials Project"}, "values": {"refractive_index_at_long_wavelengths": 2.0, "electronic_permittivity": 4.0, "refractive_index_at_589_nm": 2.04, "refractive_index_at_589_nm_by_polarisation": {"along a": 2.03, "along b": 2.03, "along c": 2.05}, "birefringence_at_long_wavelengths": 0.024, "birefringence_at_589_nm": 0.027, "abbe_number": 39, "onset_of_direct_absorption_at_1_per_μm_eV": 5.51, "onset_above_band_gap_eV": 0.14, "onset_of_direct_absorption_at_10_per_μm_eV": 5.74, "direct_absorption_at_589_nm_per_μm": 0, "efficiency_of_an_ideal_solar_cell_0.5_μm_thick_by_direct_absorption_percent": 0.0}, "measured": ["Measured on BiB3O6 (monoclinic, C2): electronic permittivity 3.3 (single crystal, along c, 300 K, polarized IR reflectivity).", "Measured on BiB3O6 (monoclinic, C2): electronic permittivity 2.9 (single crystal, along b, 300 K, polarized IR reflectivity).", "Measured on Bi(BO2)3 (C2): refractive index 1.9518 (at 589 nm, greatest principal value).", "Measured on BiB3O6 (C2): refractive index 1.919 (single crystal, greatest principal value).", "Measured on BiB3O6 (C2): refractive index 1.917 (single crystal, at 1064 nm, greatest principal value, 298 K).", "Measured on Bi(BO2)3 (C2): refractive index 1.8111 (at 589 nm, middle principal value).", "Measured on BiB3O6 (C2): refractive index 1.7585 (single crystal, least principal value).", "Measured on BiB3O6 (C2): refractive index 1.784 (single crystal, at 1064 nm, middle principal value, 298 K).", "Measured on BiB3O6 (C2): refractive index 1.7854 (single crystal, middle principal value)."], "ground_state": {"method": "r²SCAN", "program": "dft", "energy_above_hull_meV_per_atom": 0, "magnetic_order": "none"}, "notes_on_the_results": {"notes": ["Every transition is moved up by 0.83 eV, which makes the least direct gap 5.46 eV, as in HSE06. The band gap in HSE06 is 5.37 eV, and without phonons nothing is absorbed between the two.", "The transition across r²SCAN's least direct gap, at a point near k = (0.08, 0.09, 0.02), is weak: its Kane energy 2|p|²/m is 0.15 eV, as a mean over polarisations (0.02 along a, 0.44 along b and 0.00 along c). The first transition at that point whose mean Kane energy is 1 eV or more lies 0.51 eV higher.", "Some polarisation reaches 1 per μm at 5.47 eV, and at 5.59 eV all of them do, a spread of 0.12 eV. By axis, it is first reached at 5.50 eV along a, 5.47 eV along b and 5.59 eV along c.", "Up to 12 eV, the mean ε₂, smoothed, has peaks of 5.9 at 7.6 eV and 5.5 at 8.3 eV.", "Spin–orbit coupling, which is left out, narrows the least direct gap by 1.12 eV, and may move the onsets by as much.", "The remaining notes are on the crystal's structure and ground state.", "Without spin–orbit coupling, a wide gap in r²SCAN of an oxide of Bi is typically within about 10% of the measured edge of absorption."]}, "run_times": {"this_property": ["HSE06 single point with band energies (40 atoms, 18 k-points, bands at 5 k-points): 59 s on 16 vCPUs (AMD EPYC).", "r²SCAN single point with independent-particle optics, 2 runs (40 atoms, 50 k-points): 65 s (1 k-point for the optics, 63 empty bands) and 13 min (91 empty bands) on 4 vCPUs (AMD EPYC).", "Together these used 72 vCPU-minutes."]}}